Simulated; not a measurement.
{"formula": "Ba3AlSn3", "space_group": "C2/m", "property": "relaxed structure and formation energy", "method": {"name": "r²SCAN", "program": "dft", "known_error": "On alloys and other crystals with few anions or none in our tests, it missed measured formation enthalpies by 0.05 eV per atom and volumes by 1.5% on average. Its competing phases and elements may have used any of our builds. Put on one zero, their energies agreed within 0.13 meV per atom in nine of ten, but about one magnetic run in fifty ended in another state."}, "notes": ["A learned potential took the relaxation's first steps, and DFT finished it. No distortion of lower symmetry was looked for, except any that an order of spins or orbitals brings, so the crystal may be unstable against one.", "The values with spin–orbit coupling rest on a further run, with no atom moved. All the others leave it out.", "The hull is built from a list of measured and predicted phases of these elements, in the same method. Most of those were relaxed by a learned potential and then loosely by DFT, which in a few left the potential's cell as it was.", "The states at the Fermi level are averaged over about 0.1 eV.", "A label such as Ba1 counts that element's sites, in the structure's order.", "The formation energy is relative to bcc Ba, fcc Al and grey Sn.", "Our list of phases has no other structure of this formula, so none was compared.", "r²SCAN puts grey tin, the reference for Sn, about 0.1 eV per atom too far below white tin, the metal (against the real difference in Mehl et al., arXiv:2010.07168). So a metal's formation energy can be about 0.1 eV too high for each Sn atom, as our fit to measured intermetallics also finds, with a wide scatter. That changes its energy above the hull only where elemental Sn is a competing phase."], "values": {"formation_energy_eV_per_atom": -0.701, "energy_above_hull_meV_per_atom": 29, "cohesive_energy_eV_per_atom": 3.48, "band_gap_eV": 0.0, "states_at_fermi_level_per_eV_per_atom": 0.28, "unenhanced_sommerfeld_coefficient_mJ_per_K2_per_mol_of_atoms": 0.66, "density_g_per_cm3": 5.24, "volume_Å3_per_atom": 36.0, "magnetic_order": "none", "formation_energy_with_spin_orbit_eV_per_atom": -0.704, "band_gap_with_spin_orbit_eV": 0.0, "states_at_fermi_level_with_spin_orbit_per_eV_per_atom": 0.28, "dimensions_of_bonding": 3, "is_polar": false, "nearest_neighbours_Å": {"Al–Sn": 2.79, "Sn–Sn": 2.99, "Ba–Sn": 3.35, "Ba–Al": 3.62}, "neighbours": {"Ba1": "4 Al (2 at 3.62 and 2 at 3.92 Å), 7 Sn at 3.62 to 3.94 Å and 4 Ba (1 at 3.80, 1 at 4.39 and 2 at 4.51 Å)", "Ba2": "7 Sn (4 at 3.60, 2 at 3.70 and 1 at 3.80 Å) and 6 Ba at 4.22 to 4.59 Å", "Ba3": "6 Sn at 3.35 to 3.83 Å, 2 Al at 3.72 Å and 6 Ba at 4.22 to 4.54 Å", "Al": "4 Sn (1 at 2.79, 1 at 2.87 and 2 at 2.90 Å) and 6 Ba (2 at 3.62, 2 at 3.72 and 2 at 3.92 Å)", "Sn1": "3 Al (1 at 2.79 and 2 at 2.90 Å), 6 Ba at 3.35 to 3.94 Å and 2 Sn at 3.90 Å", "Sn2": "2 Sn at 2.99 and 3.01 Å (106° apart) and 7 Ba at 3.57 to 3.80 Å", "Sn3": "1 Al at 2.87 Å, 1 Sn at 3.01 Å (Al–Sn–Sn 111°) and 7 Ba at 3.60 to 3.83 Å"}, "lowest_mixture_of_other_formulas": [{"formula": "BaSn", "space_group": "Cmcm", "share_of_atoms": 0.667, "formation_energy_eV_per_atom": -0.846, "structure_is_from": "the Materials Project"}, {"formula": "Ba3Al2Sn4", "space_group": "C2/m", "share_of_atoms": 0.214, "formation_energy_eV_per_atom": -0.622, "structure_is_from": "OQMD"}, {"formula": "BaAl4", "space_group": "I4/mmm", "share_of_atoms": 0.119, "formation_energy_eV_per_atom": -0.28, "structure_is_from": "the Materials Project"}], "energy_above_that_mixture_meV_per_atom": 29}, "structure": {"cell": {"a": 12.951, "b": 5.103, "c": 16.239, "beta": 110.1}, "sites": [["Ba", "4i", 0.0215, 0, 0.3901], ["Ba", "4i", 0.1021, 0, 0.9209], ["Ba", "4i", 0.2357, 0, 0.2313], ["Al", "4i", 0.2792, 0, 0.6062], ["Sn", "4i", 0.3275, 0, 0.4512], ["Sn", "4i", 0.3962, 0, 0.9224], ["Sn", "4i", 0.4668, 0, 0.7644]], "relaxed_in": "r²SCAN", "before_relaxation": {"source": "a calculated one from the Alexandria database", "space_group": "C2/m", "cell": {"a": 12.928, "b": 5.123, "c": 16.326, "beta": 110.16}, "sites": [["Ba", "4i", 0.0212, 0, 0.3881], ["Ba", "4i", 0.1031, 0, 0.9211], ["Ba", "4i", 0.237, 0, 0.2322], ["Al", "4i", 0.2772, 0, 0.6072], ["Sn", "4i", 0.3312, 0, 0.4533], ["Sn", "4i", 0.3951, 0, 0.9227], ["Sn", "4i", 0.4673, 0, 0.765]]}}, "notes_on_the_results": {"notes": ["The relaxed crystal is itself among the listed phases, one from Alexandria.", "No moments survive from a start with parallel spins.", "It has no gap, as the valence and conduction bands overlap, by at least 0.22 eV.", "With spin–orbit coupling it has no gap, as the valence and conduction bands overlap by at least 0.20 eV. Without it there is none, as they overlap by at least 0.22 eV. The two overlaps come from different k-points, so a change in them needn't all be the coupling's."]}, "run_times": {"relaxation_and_ground_state": ["The learned potential PET-MAD, first guess at the structure, which DFT may not use (14 atoms): 13 s on 4 vCPUs (AMD EPYC).", "r²SCAN single point (14 atoms, 25 k-points, spin-polarised): 24 s on 4 vCPUs (AMD EPYC).", "r²SCAN single point, 2 runs (14 atoms, 100 k-points, light settings): 8 s and 15 s (spin-polarised) on 16 vCPUs (AMD EPYC).", "r²SCAN relaxation, 2 runs (14 atoms): 18 s (200 k-points, 2 steps) and 31 s (108 k-points, 7 steps) on 16 vCPUs (AMD EPYC).", "r²SCAN single point with band energies, 3 runs (14 atoms, 108 k-points): from 14 s (bands at 54 k-points) to 27 s (bands at 144 k-points) on 16 vCPUs, summing to 65 s.", "r²SCAN single point with density of states (14 atoms, 54 k-points, 432-point k-mesh for the density of states): 22 s on 16 vCPUs (AMD EPYC).", "r²SCAN+SOC single point with density of states (14 atoms, 54 k-points, 432-point k-mesh for the density of states): 74 s on 16 vCPUs (AMD EPYC).", "r²SCAN+SOC single point with band energies (14 atoms, 54 k-points, bands at 14 k-points): 38 s on 16 vCPUs (AMD EPYC).", "Together these used 75 vCPU-minutes."]}}